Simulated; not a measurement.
{"material": "amorphous Ge₄₀Sb₂₁Te₃₉", "family": "selector and phase-change alloys", "design": {"base": "Ge", "second": "Te", "second_percent": 39, "third": "Sb", "third_percent": 21, "fourth": null, "fourth_percent": 0}, "nominal_atomic_percent": {"Ge": 40.0, "Sb": 21.0, "Te": 39.0}, "method": "One cell of this glass, which learned potentials quenched from the melt and DFT then relaxed. One cell's values scatter about the glass's. The melts were cooled under a load, which was chosen to bring six trial glasses near their measured densities. So fast a quench leaves more disorder than a real glass has, and the composition may really crystallise or unmix. VASP then calculated the cells in r²SCAN+rVV10 at one k-point, without spin. A cell counts as relaxed if no force is over 0.15 eV/Å. A learned potential proposes how the ions follow a strain or a field, and directions in which it slides are pinned. That can leave one cell's modulus a fifth too high. The moduli are Voigt's averages, an upper bound. Neighbours are counted within 0.4 Å of the sum of their covalent radii but not across four-membered rings, and their means are over the atoms. The mean bond length averages each kind of bond's median. The formation energy is from the elements' crystals and molecules, whose runs had their own cutoff and k-meshes, with no correction. The electrons' responses are plain r²SCAN's. The spectrum is of independent electrons on a finer mesh, with the empty bands raised by HSE06's shift. Tauc's line is fitted where α is 100,000 to 400,000 per cm. The index is at 1550 nm, from that spectrum alone. The index leaves out the defects' absorption, below the Tauc gap or under 0.25 eV in r²SCAN. A nearly gapless cell's index can be a fifth from the others'.", "check_against_measurements": {"summary": "Against measurements on chalcogenide films and glasses, this method's mean error, and its root-mean-square error in a change, were: density 3% low and 4% (32 cases, and 1 with no value); Young's modulus 14% low and 20% (32 cases); index 7% high and 11% (18 cases); dielectric constant κ 4% high and 24% (8 cases, and 2 with no value); Tauc gap 22% low and 29% (27 cases). Over amorphous materials of all sorts, they were 1% high and 2% for 50 bond lengths, and 1% high and 13% for 53 coordination numbers. Between like materials the Tauc gap did no better than predicting no change. There were too few cases to judge dielectric constant κ. No formation energy or thermal conductivity was compared.", "properties": {"density": {"bar": "met", "least_change_taken_as_resolved": "10%"}, "Young's modulus": {"bar": "missed, with an error in a change of 20%, against a bar of 13% and 44% for predicting no change", "least_change_taken_as_resolved": "22%"}, "refractive index": {"bar": "missed, with an error in a change of 11%, against a bar of 3.5% and 22% for predicting no change", "least_change_taken_as_resolved": "13%"}, "mean bond length": {"bar": "missed, with an error in a change of 2.7% among films, against a bar of 2% and 22% for predicting no change", "least_change_taken_as_resolved": "4%"}, "mean coordination number": {"bar": "missed, with an error in a change of 13% (15% among films), against a bar of 10% and 69% for predicting no change", "least_change_taken_as_resolved": "17%"}}, "failed": {"Tauc gap, between like materials": "an error in a change of 29%, against a bar of 9% and 24% for predicting no change"}}, "atoms_in_the_cell": {"Ge": 41, "Sb": 22, "Te": 40}, "density_g_per_cm3": 5.579, "youngs_modulus_gpa": 26.187, "mean_coordination": 3.068, "mean_bond_length_angstrom": 2.707, "formation_energy_ev_per_atom": 0.088, "refractive_index": 4.772, "tauc_gap_ev": 0.501, "bulk_modulus_gpa": 21.318, "shear_modulus_gpa": 10.109, "hse06_gap_between_levels_at_gamma_ev": 0.503, "failures": ["It gave no response to a field. Its ε∞ was very uneven or far too large, as a level in the gap can make it, and is left out."], "structure_from_the_learned_potential": {"cubic_cell_side_angstrom": 14.618, "positions_angstrom": {"Ge": [[5.738, 4.293, 0.28], [9.597, 10.573, 9.939], [8.91, 11.374, 4.786], [7.552, 7.692, 5.244], [4.404, 5.911, 6.285], [8.994, 10.308, 12.299], [11.628, 9.201, 9.545], [8.82, 3.247, 1.676], [11.474, 8.484, 7.168], [14.494, 13.574, 14.388], [6.465, 2.508, 1.886], [4.278, 4.707, 4.116], [7.138, 11.925, 12.769], [0.017, 10.507, 6.466], [6.819, 5.767, 6.614], [4.139, 0.486, 4.864], [6.508, 8.323, 14.474], [14.562, 14.125, 5.844], [0.452, 11.705, 12.936], [12.136, 13.381, 10.406], [7.817, 6.577, 3.087], [7.845, 0.072, 10.243], [0.126, 2.403, 8.803], [13.629, 14.36, 3.454], [13.036, 3.333, 1.136], [2.467, 12.19, 8.589], [3.529, 3.177, 14.455], [13.418, 8.515, 5.651], [12.884, 12.837, 1.54], [9.328, 9.258, 6.111], [5.528, 2.581, 4.209], [11.985, 1.556, 12.823], [11.041, 6.239, 14.348], [7.644, 13.821, 14.227], [1.955, 4.915, 3.335], [1.359, 5.726, 13.644], [7.468, 1.957, 8.348], [5.932, 0.256, 1.031], [1.991, 0.376, 11.052], [5.506, 5.842, 2.291], [5.478, 3.86, 11.427]], "Sb": [[7.51, 10.841, 2.522], [3.318, 8.417, 6.148], [6.347, 11.249, 7.083], [3.275, 4.668, 8.36], [11.383, 10.481, 13.555], [11.903, 4.852, 9.198], [1.504, 9.922, 14.605], [14.401, 7.569, 11.94], [9.633, 4.66, 3.754], [4.207, 8.1, 1.696], [13.36, 10.319, 11.359], [1.252, 3.884, 0.998], [7.99, 13.983, 4.581], [11.885, 1.809, 3.926], [5.653, 9.531, 4.79], [3.838, 6.815, 13.731], [7.748, 6.12, 9.093], [14.555, 3.999, 4.967], [0.55, 6.523, 6.24], [7.622, 3.382, 5.715], [2.153, 13.381, 1.195], [11.475, 11.899, 4.226]], "Te": [[11.112, 13.216, 12.944], [12.682, 4.277, 13.228], [11.658, 1.426, 10.224], [11.147, 7.111, 11.061], [2.559, 8.653, 11.98], [8.733, 3.69, 10.048], [1.359, 0.888, 2.877], [7.835, 7.992, 12.235], [10.666, 6.023, 6.966], [8.366, 1.148, 12.685], [12.098, 5.62, 2.262], [5.121, 6.268, 10.21], [12.058, 9.137, 3.519], [0.793, 10.057, 8.899], [0.133, 1.13, 13.018], [0.363, 11.316, 2.377], [4.278, 9.94, 8.506], [6.074, 14.328, 6.674], [10.374, 0.302, 5.846], [1.913, 12.153, 5.635], [1.778, 7.531, 3.252], [2.711, 3.762, 12.017], [9.699, 13.03, 9.052], [5.388, 10.744, 14.226], [0.352, 14.309, 9.028], [6.01, 12.824, 10.612], [9.302, 12.782, 1.353], [14.041, 8.021, 0.113], [4.873, 2.349, 9.145], [5.122, 13.317, 2.973], [1.835, 2.628, 6.585], [2.587, 12.393, 11.673], [3.947, 0.615, 13.987], [10.686, 1.465, 1.293], [14.489, 6.074, 8.902], [12.653, 12.197, 6.818], [12.645, 2.593, 7.145], [8.715, 4.841, 14.237], [7.946, 9.231, 8.426], [8.836, 8.45, 1.493]]}}, "structure_relaxed_by_dft": {"cubic_cell_side_angstrom": 14.74, "positions_angstrom": {"Ge": [[5.885, 4.29, 0.502], [9.545, 10.826, 9.998], [8.937, 11.556, 4.898], [7.677, 7.741, 5.296], [4.483, 5.915, 6.308], [8.929, 10.496, 12.367], [11.611, 9.492, 9.677], [8.946, 3.192, 1.787], [11.594, 8.699, 7.292], [14.613, 13.584, 14.477], [6.592, 2.436, 2.034], [4.351, 4.718, 4.142], [7.075, 12.104, 12.866], [14.709, 10.726, 6.602], [6.893, 5.85, 6.702], [4.294, 0.477, 4.948], [6.618, 8.525, 14.724], [14.575, 14.272, 5.897], [0.216, 11.773, 12.843], [12.165, 13.47, 10.271], [7.927, 6.624, 3.124], [7.785, 0.1, 10.349], [0.441, 2.465, 8.812], [13.767, 14.457, 3.459], [13.118, 3.53, 1.101], [2.527, 12.454, 8.585], [3.769, 3.011, 14.488], [13.54, 8.697, 5.744], [12.945, 12.963, 1.54], [9.428, 9.365, 6.159], [5.623, 2.6, 4.311], [12.073, 1.473, 12.89], [10.983, 6.331, 14.362], [7.726, 13.942, 14.349], [2.005, 4.849, 3.397], [1.851, 5.523, 13.905], [7.581, 1.925, 8.376], [6.045, 0.211, 1.107], [2.018, 0.318, 11.195], [5.599, 5.962, 2.395], [5.67, 3.802, 11.319]], "Sb": [[7.557, 11.006, 2.625], [3.336, 8.394, 6.122], [6.367, 11.247, 6.958], [3.298, 4.624, 8.334], [11.325, 10.567, 13.658], [12.079, 5.05, 9.328], [1.406, 10.05, 14.567], [0.092, 6.952, 12.475], [9.713, 4.703, 3.849], [4.239, 8.166, 1.709], [13.385, 9.871, 11.665], [1.446, 3.664, 1.05], [8.188, 14.23, 4.683], [12.079, 1.862, 3.949], [5.676, 9.455, 4.732], [4.134, 6.906, 13.789], [7.796, 6.241, 9.187], [14.62, 4.051, 5.07], [0.507, 6.638, 6.291], [7.721, 3.488, 5.751], [2.132, 13.315, 1.207], [11.517, 12.013, 4.193]], "Te": [[11.252, 13.287, 12.865], [12.605, 4.325, 13.272], [11.688, 1.401, 10.277], [11.026, 7.316, 11.018], [2.511, 8.544, 12.087], [8.639, 3.784, 10.19], [1.457, 0.729, 2.911], [7.793, 8.162, 12.401], [10.811, 6.198, 7.088], [8.331, 1.166, 12.755], [12.078, 5.837, 2.086], [5.115, 6.261, 10.226], [12.057, 9.224, 3.647], [0.746, 10.467, 9.06], [0.1, 1.086, 13.15], [0.253, 11.337, 2.333], [4.257, 10.056, 8.432], [6.248, 14.441, 6.739], [10.521, 0.507, 5.969], [1.828, 12.345, 5.685], [1.864, 7.485, 3.26], [2.786, 3.665, 12.145], [9.598, 13.247, 9.02], [5.413, 10.896, 14.412], [0.369, 14.499, 9.129], [5.923, 13.017, 10.71], [9.421, 12.72, 1.232], [14.121, 8.111, 0.217], [4.893, 2.302, 9.08], [5.227, 13.406, 3.048], [1.923, 2.578, 6.456], [2.494, 12.428, 11.74], [4.092, 0.453, 14.112], [10.894, 1.463, 1.361], [14.522, 6.507, 8.99], [12.64, 12.361, 6.832], [12.968, 2.896, 7.343], [8.613, 4.704, 14.405], [7.994, 9.373, 8.42], [8.939, 8.585, 1.607]]}}, "run_times": ["melt and quench on a learned NEP in LAMMPS, and an anneal on PET-MAD-S 1.6, 6 runs (97 to 103 atoms): 1,094 to 1,208 s each on 4 vCPUs (AMD EPYC).", "r²SCAN+rVV10 relaxation in VASP, 6 runs (97 to 103 atoms): 450 to 2,589 s each on 16 vCPUs (AMD EPYC, Intel Xeon).", "r²SCAN response to a field in VASP, 3 runs (97 to 103 atoms): 3,235 to 4,448 s each on 16 vCPUs (AMD EPYC).", "r²SCAN+rVV10 force constants in VASP, 3 runs (97 to 103 atoms): 387 to 688 s each on 16 vCPUs (AMD EPYC, Intel Xeon).", "r²SCAN+rVV10 elastic constants in VASP, 6 runs (97 to 103 atoms): 874 to 1,640 s each on 16 vCPUs (AMD EPYC, Intel Xeon).", "HSE06 levels in VASP, 4 runs (97 to 103 atoms): 154 to 333 s each on 16 vCPUs (AMD EPYC, Intel Xeon).", "r²SCAN optical spectrum in VASP, 4 runs (97 to 103 atoms): 464 to 871 s each on 16 vCPUs (AMD EPYC, Intel Xeon).", "r²SCAN response to a field in VASP, with no result: 126 s on 16 vCPUs (AMD EPYC)."]}